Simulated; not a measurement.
{"formula": "CsNaPtP2", "space_group": "Cmcm", "property": "electric field gradients and quadrupole couplings", "method": {"name": "r²SCAN+rVV10", "program": "dft", "known_error": "In our tests on 74 crystals, 83 quadrupole couplings of various elements lay typically 10% from the measured ones, and within 25% four times in five, though small ones can be far off."}, "notes": ["The gradients are for atoms at rest. Vzz is the tensor's principal value of largest size. A coupling is the size of eQVzz/h, for the isotope's tabulated quadrupole moment Q (Stone, IAEA, INDC(NDS)-0833, 2021).", "Spin–orbit coupling is left out, which can move the gradients at and beside Pt. In our tests it moved some heavy elements' by next to nothing, and Bi's in Bi₂Se₃ by over half."], "caution": "The crystal's structure or ground state is in some doubt; see the notes after the results.", "structure": {"cell": {"a": 6.648, "b": 12.398, "c": 6.04}, "sites": [["Cs", "4c", 0, 0.4021, 0.25], ["Na", "4c", 0, 0.7911, 0.25], ["Pt", "4a", 0, 0, 0], ["P", "8g", 0.164, 0.1222, 0.25]], "relaxed_in": "r²SCAN+rVV10", "starting_structure": "a calculated one, made by putting other elements into a structure from the Materials Project or the Crystallography Open Database and relaxing it with the learned potential PET-OMat"}, "values": {"sites": {"Cs": {"Vzz_1e21_V_per_m2": -7.43, "asymmetry": 0.51, "isotope": "133Cs", "quadrupole_coupling_size_MHz": 0.616, "highest_NQR_line_MHz": 0.128}, "Na": {"Vzz_1e21_V_per_m2": -0.9, "asymmetry": 0.15, "Vzz_axis": "along b", "isotope": "23Na", "quadrupole_coupling_size_MHz": 2.26, "highest_NQR_line_MHz": 1.13}, "Pt": {"Vzz_1e21_V_per_m2": null}, "P": {"Vzz_1e21_V_per_m2": 4.29, "asymmetry": 0.61}}}, "ground_state": {"method": "r²SCAN+rVV10", "program": "dft", "energy_above_hull_meV_per_atom": 50, "magnetic_order": "none"}, "notes_on_the_results": {"notes": ["In 10²¹ V/m², Vzz comes out as +20.5 (asymmetry 0.20) at Pt. That isn't given as a value, since it's what is left of large parts that cancel, on which our codes have disagreed.", "The remaining notes are on the crystal's structure and ground state.", "At its size, the gap in r²SCAN+rVV10 is typically 20 to 40% too narrow, by our tests, and can be under half the real one."]}, "run_times": {"this_property": ["r²SCAN+rVV10 single point with electric field gradients (10 atoms, 144 k-points): 16 s on 4 vCPUs (Intel Xeon)."]}}